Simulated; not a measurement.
{"formula": "RbHB2P2O9", "space_group": "P2_1/c", "property": "effective masses", "method": {"name": "r²SCAN without spin–orbit coupling or phonons, as the bare bands' conductivity masses, averaged over each edge's carriers at 300 K", "program": "The DFT code and BoltzTraP2 26.3.1", "known_error": "We have no test on bands as narrow as its holes', whose masses depend strongly on the functional, and whose real carriers often hop as small polarons, while in our tests the electrons' masses of 12 semiconductors were 8% off HSE06's."}, "notes": ["A carrier's mass is the harmonic mean over directions.", "The distance to the next band is the least at one k-point, among the states within 0.1 eV of the edge.", "A density-of-states mass gives the effective density of states at 300 K, and can lie under the conductivity mass where a band isn't parabolic.", "Values are capped at 50 mₑ. A heavier mass is only rough, and the interpolation's noise can make it far too light.", "Coordinates of k are in the reciprocal axes of the conventional cell.", "The remaining notes are on the crystal's structure and ground state.", "The gap in r²SCAN is typically 20 to 30% too narrow, by our tests."], "structure": {"cell": {"a": 6.767, "b": 12.22, "c": 8.82, "beta": 97.46}, "sites": [["Rb", "4e", 0.2329, 0.1184, 0.1871], ["H", "4e", 0.2764, 0.5235, 0.4129], ["B", "4e", 0.1146, 0.6353, 0.9669], ["B", "4e", 0.4335, 0.6355, 0.8601], ["P", "4e", 0.2081, 0.036, 0.6797], ["P", "4e", 0.3753, 0.7103, 0.5578], ["O", "4e", 0.0971, 0.1358, 0.6046], ["O", "4e", 0.1189, 0.5721, 0.1151], ["O", "4e", 0.1568, 0.7501, 0.5131], ["O", "4e", 0.1837, 0.0358, 0.8514], ["O", "4e", 0.2422, 0.5915, 0.8683], ["O", "4e", 0.4024, 0.5987, 0.4953], ["O", "4e", 0.4282, 0.0432, 0.6567], ["O", "4e", 0.4393, 0.7155, 0.7321], ["O", "4e", 0.4893, 0.2001, 0.5018]], "relaxed_in": "r²SCAN", "starting_structure": "a calculated one from the Materials Project"}, "values": {"electron_mass_mₑ": 0.56, "electron_masses_by_direction_mₑ": {"along b": 0.54, "at 9° from [101]": 0.55, "at 24° from a": 0.58}, "electron_density_of_states_mass_mₑ": 0.55, "effective_density_of_conduction_states_at_300_K_per_cm3": 1e+19, "conduction_bottom_at": "Γ", "distance_to_the_next_conduction_band_eV": 0.84, "hole_mass_mₑ": 24, "hole_masses_by_direction_mₑ": {"at 2° from a": 9.8, "at 2° from the normal to the ab plane": "over 50", "along b": "over 50"}, "hole_density_of_states_mass_mₑ": 19, "effective_density_of_valence_states_at_300_K_per_cm3": 2e+21, "valence_top_at": "zone-boundary point k = (0, 0.5, 0)", "distance_to_the_next_valence_band_eV": 0.0}, "ground_state": {"method": "r²SCAN", "program": "dft", "energy_above_hull_meV_per_atom": 0, "magnetic_order": "none"}, "notes_on_the_results": {"notes": ["The valence band comes within 0.02 eV of its top at Γ too.", "Holes, whose edge lies at the zone-boundary point k = (0, 0.5, 0): 9.84 mₑ at 2° from a, 76 at 2° from the normal to the ab plane and 90 along b, with a harmonic mean of 23.8. Their band comes within 0.02 eV of that edge at Γ, where the gap counts as direct. Their density-of-states mass, with all bands and valleys, is 18.6 mₑ. Two bands meet at the edge, to within 5 meV."]}, "run_times": {"this_property": ["r²SCAN single point with band energies, 7 runs (60 atoms, 20 k-points): from 10 s (bands at 1 k-point) to 2.3 min (bands at 320 k-points) on 16 vCPUs (AMD EPYC), summing to 7.5 min.", "BoltzTraP2, band interpolation and Boltzmann transport (60 atoms, 10 bands, 302 irreducible k-points): 11 s on 4 vCPUs (AMD EPYC).", "Together these used 2.0 vCPU-hours."]}}